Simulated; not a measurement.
{"subject": "Diffusion of Re along the coincidence interface of Rh(111) with Al-terminated α-Al2O3(0001)", "series": ["Solutes and the host's own atoms diffusing along the coincidence interface of Rh(111) with Al-terminated α-Al2O3(0001), in which the moving element changes", "Diffusion of Re along interfaces of Rh (fcc), in which the liner or cap changes"], "method": "Plane-wave PAW r²SCAN, at a cutoff of 540 eV, with no spin–orbit coupling, zero-point energy, tunnelling or entropy. The periodic cell has 164 sites and one defect, 9.3 Å from its images. Its size is fixed, as are the atoms at its second interface, 15.2 Å away through the Rh and 9.7 Å on the other side. The perfect crystal's cell has 108 sites, and meshes that are about as dense. A learned potential proposed the defect's forms and the hops between them, some of several atoms at once, from 4.5 Å into the Rh, where heights are negative, to 1.0 Å beyond the interface. The guest wasn't tried on the sites of the Al2O3 or inside that, where it may lie lower. An optimiser of ours then relaxed on r²SCAN's forces the forms that might be lowest, and the forms and saddles of the lowest routes, aiming at 0.03 eV/Å, on 6 k-points and with a Gaussian smearing of 0.25 eV. Those runs had no spin. It passed by those of the host's hops that the potential, corrected by the case's DFT results, put about 0.3 eV or more under their route's top. Hops in which atoms pass from site to site in a ring round the cell were left out. Each relaxed hop was traced from end to end, in steps that move no atom by more than about 1 Å, so a short one may have no points but its ends and its top. No frequencies were calculated. Each energy is a single point on 33 k-points, with a search for lower electronic states, extrapolated from a smearing of 0.15 eV. There the program solves a few k-points and interpolates to the rest, and the search's trials take a coarser mesh. The other methods are such single points on r²SCAN's deciding structures, on 33 k-points, scaled to their own volume of Rh: PBEsol (510 eV, lengths × 0.9943) and RPBE (510 eV, lengths × 1.0142). Lengths, charges and moments are r²SCAN's. A route is a chain of hops that carries Re on without end, at least partly along the named direction, and its migration barrier is its highest point over that defect's lowest form. A guest and its vacancy or extra atom travel together, within about half the cell's width, so routes on which they part are left out. Each activation energy counts from the lowest state in its own cell, so where the interface binds the mover it can have a higher one than the crystal and still carry more. An activation energy adds the cost of forming that defect from the lowest state of Re in the same cell, with the host's atoms taken from or given to the perfect crystal.", "known_errors": "In random cases without a gap, a second search, twice as hard and on another potential, changed the easiest direction's value by 0.03 eV on average (2% of the mean value), and by over 0.1 eV in 4 of 32, and the other direction's by 0.02 eV on average (1% of the mean value), and by over 0.1 eV in 3 of 32. In tests, mostly of metals' grain boundaries, a new search in a cell of about twice the area changed the easiest direction's value by 0.15 eV on average (8% of the mean value), and by over 0.1 eV in 7 of 12, and the other direction's by 0.13 eV on average (6% of the mean value), and by over 0.1 eV in 3 of 11. One ordered boundary or interface at 0 K isn't a real one, which is more disordered and has many routes.", "lab_check": "This sort missed its lab check, of activation energies along wires' interfaces. Differences between liners or caps were off by 0.39 eV, or 128% of their measured size. Real liners and caps are often amorphous, and ours are crystals.", "clean_interface": {"method": "r²SCAN", "surface_cells_of_wire_and_partner": [3, 1], "angle_between_their_shortest_lattice_vectors_deg": 30.0, "wire_strain_percent": 0, "partner_principal_strains_percent": [-2.2, -2.2], "wire_thickness_A": 15.2, "partner_thickness_A": 9.7, "wire_atoms_in_a_full_layer": 12, "wire_atoms_added_at_the_interface": 0, "wires_outer_layers": [{"atoms": 12, "spacing_from_the_partners_first_layer_A": 1.94}], "pairs_across_the_interface": {"Rh-Al": {"shortest_A": 2.54, "within_3.16_A": {"pairs_per_nm2": 16.0, "mean_A": 2.54}}, "Rh-O": {"shortest_A": 2.33, "within_2.5_A": {"pairs_per_nm2": 16.0, "mean_A": 2.33}}}, "work_of_separation_J_m2": 1.43, "work_of_parting_one_layer_within_the_wire_J_m2": 4.7, "found_by": "learned potentials' searches over translations and the number of the wire's atoms, with the lowest forms relaxed in r²SCAN. The orientation and termination were chosen, and the interface was kept sharp.", "works_between_the_materials": "They're of this form in a slab with the oxide's far face bare, since a second interface raises them."}, "doubts": ["Some of these results are doubtful; see the notes after them."], "in_the_perfect_crystal": [{"defect": "Re on a site", "searched": {"PET-MAD": {"starts": 5, "forms": 1}, "r²SCAN": {"forms": 1}}, "forms": [{"form": "A", "Re": {"neighbours_A": {"Rh": [2.66, 2.66, 2.66, 2.66, 2.66, 2.66, 2.66, 2.66, 2.66, 2.66, 2.66, 2.66]}, "next_atom_beyond_those_A": 3.81, "Voronoi_volume_A3": 13.4, "from_the_nearest_Rh_site_A": 0.0, "Bader_charge_e": 0.66}, "over_the_lowest_form_eV": {"r²SCAN": 0.0}}], "lowest_form_over_the_lowest_state_of_Re_here_eV": {"r²SCAN": 0.0, "PBEsol": 0.0, "RPBE": 0.0}}, {"defect": "Re in place of Rh, with one Rh vacancy", "searched": {"PET-MAD": {"starts": 20, "forms": 6, "paths": 10}, "r²SCAN": {"forms": 5, "paths": 1}}, "forms": [{"form": "A", "Re": {"neighbours_A": {"Rh": [2.65, 2.65, 2.65, 2.65, 2.67, 2.67, 2.67, 2.68, 2.68, 2.68, 2.68, 2.7]}, "next_atom_beyond_those_A": 3.79, "Voronoi_volume_A3": 13.4, "from_the_nearest_Rh_site_A": 0.03, "Bader_charge_e": 0.67}, "emptiest_Rh_site_before_it_was_emptied": {"neighbours_A": {"Rh": [2.69, 2.69, 2.69, 2.69, 2.69, 2.69, 2.69, 2.69, 2.69, 2.69, 2.69, 2.69]}, "next_atom_beyond_those_A": 3.8, "Voronoi_volume_A3": 13.7}, "nearest_atom_to_that_site_now_A": 2.64, "Re_to_that_A": 5.34, "over_the_lowest_form_eV": {"r²SCAN": 0.0}}, {"form": "B", "Re": {"neighbours_A": {"Rh": [2.66, 2.66, 2.66, 2.66, 2.66, 2.66, 2.66, 2.67, 2.67, 2.67, 2.67, 2.67]}, "next_atom_beyond_those_A": 3.81, "Voronoi_volume_A3": 13.4, "from_the_nearest_Rh_site_A": 0.0, "Bader_charge_e": 0.66}, "emptiest_Rh_site_before_it_was_emptied": {"neighbours_A": {"Rh": [2.69, 2.69, 2.69, 2.69, 2.69, 2.69, 2.69, 2.69, 2.69, 2.69, 2.69, 2.69]}, "next_atom_beyond_those_A": 3.8, "Voronoi_volume_A3": 13.7}, "nearest_atom_to_that_site_now_A": 2.63, "Re_to_that_A": 7.11, "over_the_lowest_form_eV": {"r²SCAN": 0.03}}, {"form": "C", "Re": {"neighbours_A": {"Rh": [2.65, 2.65, 2.65, 2.65, 2.66, 2.66, 2.66, 2.66, 2.68, 2.68, 2.68, 2.68]}, "next_atom_beyond_those_A": 3.8, "Voronoi_volume_A3": 13.4, "from_the_nearest_Rh_site_A": 0.02, "Bader_charge_e": 0.65}, "emptiest_Rh_site_before_it_was_emptied": {"neighbours_A": {"Rh": [2.69, 2.69, 2.69, 2.69, 2.69, 2.69, 2.69, 2.69, 2.69, 2.69, 2.69, 2.69]}, "next_atom_beyond_those_A": 3.8, "Voronoi_volume_A3": 13.7}, "nearest_atom_to_that_site_now_A": 2.64, "Re_to_that_A": 3.78, "over_the_lowest_form_eV": {"r²SCAN": 0.07}}, {"form": "D", "Re": {"neighbours_A": {"Rh": [2.62, 2.62, 2.62, 2.62, 2.64, 2.66, 2.66, 2.67, 2.67, 2.67, 2.67]}, "next_atom_beyond_those_A": 3.77, "Voronoi_volume_A3": 14.1, "from_the_nearest_Rh_site_A": 0.01, "Bader_charge_e": 0.66}, "emptiest_Rh_site_before_it_was_emptied": {"neighbours_A": {"Rh": [2.69, 2.69, 2.69, 2.69, 2.69, 2.69, 2.69, 2.69, 2.69, 2.69, 2.69, 2.69]}, "next_atom_beyond_those_A": 3.8, "Voronoi_volume_A3": 13.7}, "nearest_atom_to_that_site_now_A": 2.61, "Re_to_that_A": 2.68, "over_the_lowest_form_eV": {"r²SCAN": 0.13}}], "lowest_form_over_the_lowest_state_of_Re_here_eV": {"r²SCAN": 1.76, "PBEsol": 1.99, "RPBE": 1.65}, "main_hops": [{"hop": 1, "between_forms": ["D", "D"], "atoms_that_move_A": [["Re", 2.67]], "Re_at_the_top": {"neighbours_A": {"Rh": [2.42, 2.42, 2.43, 2.43, 2.87, 2.87, 2.91, 2.91]}, "next_atom_beyond_those_A": 3.53, "Voronoi_volume_A3": 16.8, "Bader_charge_e": 0.69, "moment_muB": 0.84}, "top_over_its_two_ends_eV": {"r²SCAN": [2.55, 2.55]}, "top_over_the_lowest_form_eV": {"r²SCAN": 2.68}}], "lowest_route_in_any_direction": {"hops_in_a_repeat": 4, "repeat_A": 2.69, "highest_hop": 1, "migration_barrier_eV": {"r²SCAN": 2.68, "PBEsol": 2.84, "RPBE": 2.55}}}, {"defect": "Re as an interstitial, or on a site beside an interstitial Rh atom", "not_calculated": "The learned potential put this defect's forms, and any routes that it found, over 1 eV above another's."}], "at_the_interface": [{"defect": "Re on a site", "searched": {"PET-MAD": {"starts": 20, "forms": 4}, "r²SCAN": {"forms": 3}}, "forms": [{"form": "A", "Re": {"height_A": -3.12, "neighbours_A": {"Rh": [2.62, 2.62, 2.62, 2.65, 2.66, 2.66, 2.66, 2.66, 2.66, 2.68, 2.68, 2.68]}, "next_atom_beyond_those_A": 3.82, "Voronoi_volume_A3": 13.2, "from_the_nearest_Rh_site_A": 0.03, "moment_muB": 0.0}, "over_the_lowest_form_eV": {"r²SCAN": 0.0}}, {"form": "B", "Re": {"height_A": -3.11, "neighbours_A": {"Rh": [2.66, 2.66, 2.66, 2.66, 2.66, 2.66, 2.67, 2.67, 2.67, 2.69, 2.69, 2.69]}, "next_atom_beyond_those_A": 3.72, "Voronoi_volume_A3": 13.4, "from_the_nearest_Rh_site_A": 0.02, "moment_muB": 0.01}, "over_the_lowest_form_eV": {"r²SCAN": 0.09}}], "lowest_form_over_the_lowest_state_of_Re_here_eV": {"r²SCAN": 0.0, "PBEsol": 0.0, "RPBE": 0.0}}, {"defect": "Re in place of Rh, with one Rh vacancy", "searched": {"PET-MAD": {"starts": 82, "forms": 52, "paths": 93}, "r²SCAN": {"forms": 9, "paths": 5, "further_tops_looked_at": 2}}, "forms": [{"form": "A", "Re": {"height_A": -3.09, "neighbours_A": {"Rh": [2.59, 2.62, 2.62, 2.64, 2.64, 2.65, 2.67, 2.67, 2.68, 2.69, 2.69, 2.7]}, "next_atom_beyond_those_A": 3.8, "Voronoi_volume_A3": 13.2, "from_the_nearest_Rh_site_A": 0.08, "Bader_charge_e": 0.69, "moment_muB": 0.0}, "emptiest_Rh_site_before_it_was_emptied": {"height_A": -0.97, "neighbours_A": {"O": [2.33], "Al": [2.54], "Rh": [2.61, 2.61, 2.62, 2.62, 2.66, 2.67, 2.71, 2.84, 2.84]}, "next_atom_beyond_those_A": 3.47, "Voronoi_volume_A3": 13.5}, "nearest_atom_to_that_site_now_A": 2.31, "Re_to_that_A": 3.78, "host_atoms_well_off_their_sites": 1, "over_the_lowest_form_eV": {"r²SCAN": 0.0}}, {"form": "B", "Re": {"height_A": -3.08, "neighbours_A": {"Rh": [2.58, 2.61, 2.62, 2.64, 2.64, 2.64, 2.67, 2.67, 2.68, 2.69, 2.7, 2.71]}, "next_atom_beyond_those_A": 3.81, "Voronoi_volume_A3": 13.2, "from_the_nearest_Rh_site_A": 0.08, "Bader_charge_e": 0.68, "moment_muB": 0.01}, "emptiest_Rh_site_before_it_was_emptied": {"height_A": -0.97, "neighbours_A": {"O": [2.33], "Al": [2.54], "Rh": [2.61, 2.61, 2.62, 2.62, 2.66, 2.67, 2.71, 2.84, 2.84]}, "next_atom_beyond_those_A": 3.47, "Voronoi_volume_A3": 13.5}, "nearest_atom_to_that_site_now_A": 2.32, "Re_to_that_A": 3.77, "host_atoms_well_off_their_sites": 1, "over_the_lowest_form_eV": {"r²SCAN": 0.01}}, {"form": "C", "Re": {"height_A": -3.11, "neighbours_A": {"Rh": [2.58, 2.6, 2.6, 2.6, 2.63, 2.64, 2.67, 2.67, 2.67, 2.7, 2.71]}, "next_atom_beyond_those_A": 3.64, "Voronoi_volume_A3": 14.0, "from_the_nearest_Rh_site_A": 0.08, "Bader_charge_e": 0.71, "moment_muB": 0.0}, "emptiest_Rh_site_before_it_was_emptied": {"height_A": -3.15, "neighbours_A": {"Rh": [2.66, 2.66, 2.66, 2.67, 2.67, 2.67, 2.69, 2.69, 2.69, 2.69, 2.69, 2.69]}, "next_atom_beyond_those_A": 3.79, "Voronoi_volume_A3": 13.5}, "nearest_atom_to_that_site_now_A": 2.51, "Re_to_that_A": 2.64, "host_atoms_well_off_their_sites": 1, "over_the_lowest_form_eV": {"r²SCAN": 0.62}}, {"form": "D", "Re": {"height_A": -3.1, "neighbours_A": {"Rh": [2.57, 2.59, 2.6, 2.6, 2.63, 2.64, 2.67, 2.68, 2.68, 2.7, 2.72]}, "next_atom_beyond_those_A": 3.65, "Voronoi_volume_A3": 14.0, "from_the_nearest_Rh_site_A": 0.07, "Bader_charge_e": 0.71, "moment_muB": 0.0}, "emptiest_Rh_site_before_it_was_emptied": {"height_A": -3.17, "neighbours_A": {"Rh": [2.66, 2.66, 2.66, 2.67, 2.67, 2.67, 2.69, 2.69, 2.69, 2.69, 2.69, 2.69]}, "next_atom_beyond_those_A": 3.78, "Voronoi_volume_A3": 13.5}, "nearest_atom_to_that_site_now_A": 2.54, "Re_to_that_A": 2.64, "host_atoms_well_off_their_sites": 1, "over_the_lowest_form_eV": {"r²SCAN": 0.63}}], "main_hops": [{"hop": 1, "between_forms": ["C", "D"], "atoms_that_move_A": [["Re", 2.59]], "Re_at_the_top": {"height_A": -2.93, "neighbours_A": {"Rh": [2.39, 2.43, 2.44, 2.49, 2.55, 2.56]}, "next_atom_beyond_those_A": 3.13, "Voronoi_volume_A3": 16.2, "Bader_charge_e": 0.77, "moment_muB": 0.66}, "top_over_its_two_ends_eV": {"r²SCAN": [2.11, 2.1]}, "top_over_the_lowest_form_eV": {"r²SCAN": 2.73}}], "lowest_route_along_[-101]": {"hops_in_a_repeat": 20, "repeat_A": {"[-101]": 4.03, "[1-21]": 2.33}, "highest_hop": 1, "migration_barrier_eV": {"r²SCAN": 2.73, "PBEsol": 3.02, "RPBE": 2.62}}, "lowest_route_along_[1-21]": {"hops_in_a_repeat": 20, "repeat_A": {"[-101]": 4.03, "[1-21]": 2.33}, "highest_hop": 1, "migration_barrier_eV": {"r²SCAN": 2.73, "PBEsol": 3.02, "RPBE": 2.62}}}, {"defect": "Re as an interstitial, or on a site beside an interstitial Rh atom", "not_calculated": "The learned potential put this defect's forms, and any routes that it found, over 1 eV above another's."}], "no_result": "These searches give no activation energy along the interface, since its energies there include the clean cell's own gain.", "notes_on_the_results": {"doubts": ["For Re in place of Rh, with one Rh vacancy, in the perfect crystal: the final single point at its highest point in any direction is magnetic, which lowers it by 0.09 eV in r²SCAN, and it wasn't relaxed in that state."]}, "run_times": ["search for forms and paths on the learned potential PET-MAD, 16 runs (107 to 164 atoms): 2 to 2,133 s each on 8 vCPUs (AMD EPYC, Intel Xeon).", "search for forms and paths on the learned potential PET-MAD, 3 runs (163 to 165 atoms): 273 to 7,011 s each on 16 vCPUs (AMD EPYC).", "force constants on the learned potential PET-MAD, from which DFT's optimiser starts, 9 runs (163 to 164 atoms): 46 to 213 s each on 8 vCPUs (AMD EPYC, Intel Xeon).", "r²SCAN relaxations of forms, paths and saddles in the DFT code, 10 runs (163 to 164 atoms): 15 to 81 s each on one H100.", "r²SCAN single point, with a search for lower electronic states, in the DFT code, 13 runs (107 to 164 atoms): 41 to 116 s each on one H100.", "PBEsol stresses of the perfect crystal, for its lattice, in the DFT code (1 atoms): 6 s on 16 vCPUs (AMD EPYC).", "PBEsol single point, with a search for lower electronic states, in the DFT code, 9 runs (107 to 164 atoms): 22 to 35 s each on one H100.", "RPBE stresses of the perfect crystal, for its lattice, in the DFT code (1 atoms): 5 s on 16 vCPUs (AMD EPYC).", "RPBE single point, with a search for lower electronic states, in the DFT code, 9 runs (107 to 164 atoms): 24 to 42 s each on one H100.", "r²SCAN single point, with a search for lower electronic states, in the DFT code, 2 runs (108 to 164 atoms): 37 to 96 s each on one H200.", "PBEsol single point, with a search for lower electronic states, in the DFT code (164 atoms): 34 s on one H200.", "RPBE single point, with a search for lower electronic states, in the DFT code (164 atoms): 40 s on one H200.", "r²SCAN relaxations of forms, paths and saddles in the DFT code, 6 runs (107 to 108 atoms): 221 to 1,046 s each on 8 vCPUs (AMD EPYC, AMD EPYC 9755)."]}